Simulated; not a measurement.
{"formula": "Sr4Ni3C5", "space_group": "C2/m", "property": "Bader charges", "method": {"name": "r²SCAN, with Bader's analysis of the density", "program": "our DFT code", "known_error": "In our tests on over 100 crystals, our DFT code's and VASP's mean charges of an element differed by 0.01 e in the median, and by about 0.3 e at most, in perchlorates, where our DFT code's match a calculation with all the electrons."}, "notes": ["Sites are numbered by element in the order of the structure's list, and are given only where an element's atoms differ by 0.05 e or more.", "A Bader charge is not an oxidation state: in a salt it's usually smaller, and in an alloy it also counts how the atoms share the space.", "Our own script averages the atoms' charges, and gives any maximum of the density on a bond between two like atoms of a non-metal or metalloid to those atoms.", "Electrons between the atoms, as in an electride, count as an atom's unless the density has a maximum there."], "values": {"mean_charges_e": {"Sr": 1.4, "Ni": -0.21, "C": -1.0}, "charges_of_unlike_sites_e": {"Ni1": -0.14, "Ni2": -0.24, "C1": -1.31, "C2": -0.87, "C3": -0.98}, "mean_basin_volumes_Å3": {"Sr": 19.3, "Ni": 19.4, "C": 15.4}}, "structure": {"cell": {"a": 11.38, "b": 3.892, "c": 10.186, "beta": 109.63}, "sites": [["Sr", "4i", 0.0973, 0, 0.396], ["Sr", "4i", 0.2539, 0, 0.8409], ["Ni", "2a", 0, 0, 0], ["Ni", "4i", 0.4621, 0, 0.1589], ["C", "2b", 0, 0.5, 0], ["C", "4i", 0.3377, 0, 0.3855], ["C", "4i", 0.4027, 0, 0.303]], "relaxed_in": "r²SCAN", "starting_structure": "a calculated one, made by putting other elements into a structure from the Materials Project or the Crystallography Open Database and relaxing it with the learned potential PET-OMat"}, "ground_state": {"method": "r²SCAN", "program": "our DFT code", "energy_above_hull_meV_per_atom": 0, "magnetic_order": "none"}, "run_times": {"this_property": ["Our DFT code, r²SCAN single point with Bader charges (12 atoms, 432 k-points): 18 s on 16 vCPUs (AMD EPYC)."]}}